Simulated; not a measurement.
{"formula": "La3In7", "space_group": "Cmmm", "property": "relaxed structure and formation energy", "method": {"name": "r²SCAN", "program": "dft", "known_error": "On alloys and other crystals with few anions or none in our tests, it missed measured formation enthalpies by 0.05 eV per atom and volumes by 1.5% on average. Its competing phases and elements may have used any of our builds. Put on one zero, their energies agreed within 0.13 meV per atom in nine of ten, but about one magnetic run in fifty ended in another state."}, "notes": ["A learned potential took the relaxation's first steps, and DFT finished it. No distortion of lower symmetry was looked for, except any that an order of spins or orbitals brings, so the crystal may be unstable against one.", "The hull is built from a list of measured and predicted phases of these elements, in the same method. Most of those were relaxed by a learned potential and then loosely by DFT, which in a few left the potential's cell as it was.", "The states at the Fermi level are averaged over about 0.1 eV.", "A label such as La1 counts that element's sites, in the structure's order.", "The formation energy is relative to double hcp La and tetragonal In.", "Our list of phases has no other structure of this formula, so none was compared."], "values": {"formation_energy_eV_per_atom": -0.587, "energy_above_hull_meV_per_atom": 55, "cohesive_energy_eV_per_atom": 3.45, "band_gap_eV": 0.0, "states_at_fermi_level_per_eV_per_atom": 0.57, "unenhanced_sommerfeld_coefficient_mJ_per_K2_per_mol_of_atoms": 1.35, "density_g_per_cm3": 7.31, "volume_Å3_per_atom": 27.73, "magnetic_order": "none", "dimensions_of_bonding": 3, "is_polar": false, "nearest_neighbours_Å": {"La–In": 3.31, "In–In": 3.36}, "neighbours": {"La1": "12 In (4 at 3.38 and 8 at 3.39 Å) [cuboctahedron]", "La2": "10 In at 3.31 to 3.57 Å and 2 La at 3.62 Å [cuboctahedron]", "In1": "8 In at 3.38 Å and 4 La at 3.39 Å [cuboctahedron]", "In2": "4 La (2 at 3.32 and 2 at 3.39 Å) and 8 In (2 at 3.36, 2 at 3.38 and 4 at 3.39 Å) [cuboctahedron]", "In3": "4 La (2 at 3.31 and 2 at 3.38 Å) and 8 In (2 at 3.37, 2 at 3.38 and 4 at 3.39 Å) [cuboctahedron]", "In4": "6 In (2 at 3.36, 2 at 3.37 and 2 at 3.52 Å) and 6 La (4 at 3.39 and 2 at 3.57 Å) [cuboctahedron]"}, "lowest_mixture_of_other_formulas": [{"formula": "LaIn2", "space_group": "Imma", "share_of_atoms": 0.6, "formation_energy_eV_per_atom": -0.67, "structure_is_from": "the Materials Project"}, {"formula": "LaIn3", "space_group": "P6_3/mmc", "share_of_atoms": 0.4, "formation_energy_eV_per_atom": -0.598, "structure_is_by_analogy": true}], "energy_above_that_mixture_meV_per_atom": 55}, "structure": {"cell": {"a": 4.804, "b": 24.129, "c": 4.784}, "sites": [["La", "2a", 0, 0, 0], ["La", "4i", 0, 0.1938, 0], ["In", "2c", 0.5, 0, 0.5], ["In", "4i", 0, 0.4009, 0], ["In", "4j", 0, 0.0988, 0.5], ["In", "4j", 0, 0.3034, 0.5]], "relaxed_in": "r²SCAN", "before_relaxation": {"source": "a calculated one from the Open Quantum Materials Database", "space_group": "Cmmm", "cell": {"a": 4.743, "b": 24.479, "c": 4.765}, "sites": [["La", "2a", 0, 0, 0], ["La", "4i", 0, 0.1936, 0], ["In", "2c", 0.5, 0, 0.5], ["In", "4i", 0, 0.4009, 0], ["In", "4j", 0, 0.0992, 0.5], ["In", "4j", 0, 0.3003, 0.5]]}}, "notes_on_the_results": {"notes": ["The relaxed crystal is itself among the listed phases, one from OQMD.", "No lower state came from starting with parallel or opposed spins."]}, "run_times": {"relaxation_and_ground_state": ["The learned potential PET-MAD, first guess at the structure, which DFT may not use (10 atoms): 11 s on 4 vCPUs (AMD EPYC).", "r²SCAN single point, 12 runs: from 9 s (10 atoms, 120 k-points, light settings) to 2.7 min (20 atoms, 60 k-points, spin-polarised, light settings) on 4 vCPUs, summing to 8.3 min.", "r²SCAN relaxation (10 atoms, 160 k-points, 5 steps): 34 s on 4 vCPUs (AMD EPYC).", "r²SCAN single point with band energies (10 atoms, 160 k-points, bands at 150 k-points): 39 s on 4 vCPUs (AMD EPYC).", "Together these used 39 vCPU-minutes."]}}